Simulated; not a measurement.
{"formula": "Na3Sr3AlP4", "space_group": "P6_3mc", "property": "electric field gradients and quadrupole couplings", "method": {"name": "r²SCAN+rVV10", "program": "dft", "known_error": "In our tests on 74 crystals, 83 quadrupole couplings of various elements lay typically 10% from the measured ones, and within 25% four times in five, though small ones can be far off."}, "notes": ["The gradients are for atoms at rest. Vzz is the tensor's principal value of largest size. A coupling is the size of eQVzz/h, for the isotope's tabulated quadrupole moment Q (Stone, IAEA, INDC(NDS)-0833, 2021). A site's number counts its element's sites in the structure's order.", "The remaining notes are on the crystal's structure and ground state.", "The gap in r²SCAN+rVV10 is typically 20 to 30% too narrow, by our tests."], "values": {"sites": {"Na": {"Vzz_1e21_V_per_m2": 1.2, "asymmetry": 0.76, "isotope": "23Na", "quadrupole_coupling_size_MHz": 3.01, "highest_NQR_line_MHz": 1.65}, "Sr": {"Vzz_1e21_V_per_m2": -3.66, "asymmetry": 0.72, "isotope": "87Sr", "quadrupole_coupling_size_MHz": 27.0, "highest_NQR_line_MHz": 4.3}, "Al": {"Vzz_1e21_V_per_m2": 0.83, "asymmetry": 0.0, "Vzz_axis": "along c (towards a neighbouring P)", "isotope": "27Al", "quadrupole_coupling_size_MHz": 2.96, "highest_NQR_line_MHz": 0.887}, "P1": {"Vzz_1e21_V_per_m2": 1.35, "asymmetry": 0.0}, "P2": {"Vzz_1e21_V_per_m2": 3.69, "asymmetry": 0.06}}}, "structure": {"cell": {"a": 9.349, "c": 7.361}, "sites": [["Na", "6c", 0.1335, 0.8665, 0], ["Sr", "6c", 0.4757, 0.5243, 0.3325], ["Al", "2b", "1/3", "2/3", 0.7105], ["P", "2b", "1/3", "2/3", 0.0441], ["P", "6c", 0.1913, 0.8087, 0.6144]], "relaxed_in": "r²SCAN+rVV10", "starting_structure": "a calculated one from the Materials Project"}, "ground_state": {"method": "r²SCAN+rVV10", "program": "dft", "energy_above_hull_meV_per_atom": 0, "magnetic_order": "none"}, "notes_on_the_results": {"notes": ["By Löwdin's projections, Al's p orbital along the axis of Vzz holds 0.63 electrons, and the two across it 0.64 each on average. These counts move charge from anions to cations, so they compare only between sites with like neighbours, and to about 0.03 electron. In our tests an imbalance of under 0.2 electron followed the gradient poorly."]}, "run_times": {"this_property": ["r²SCAN+rVV10 single point with electric field gradients (22 atoms, 80 k-points): 80 s on 4 vCPUs (Intel Xeon).", "r²SCAN+rVV10 single point (22 atoms, 80 k-points): 70 s on 4 vCPUs (Intel Xeon).", "Together these used 10 vCPU-minutes."]}}